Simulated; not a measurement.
{"formula": "C6H9ClN2", "space_group": "P-1", "property": "Bader charges", "method": {"name": "r²SCAN+rVV10, with Bader's analysis of the density", "program": "our DFT code", "known_error": "In our tests on over 100 crystals, our DFT code's and VASP's mean charges of an element differed by 0.01 e in the median, and by about 0.3 e at most, in perchlorates, where our DFT code's match a calculation with all the electrons."}, "notes": ["Sites are numbered by element in the order of the structure's list, and are given only where an element's atoms differ by 0.05 e or more.", "A Bader charge is not an oxidation state: in a salt it's usually smaller, and in an alloy it also counts how the atoms share the space.", "Our own script averages the atoms' charges, and gives any maximum of the density on a bond between two like atoms of a non-metal or metalloid to those atoms.", "The remaining notes are on the crystal's structure and ground state.", "In a crystal of molecules, the gap in r²SCAN+rVV10 was typically 35 to 45% narrower than by G₀W₀ in our tests."], "values": {"mean_charges_e": {"C": 0.22, "H": 0.07, "N": -0.81, "Cl": -0.32}, "charges_of_unlike_sites_e": {"C1": 0.0, "C2": 0.51, "C3": 0.33, "C4": -0.05, "C5": 0.42, "C6": 0.08, "H1": 0.04, "H2": 0.04, "H3": 0.09, "H4": 0.02, "H5": 0.04, "H6": 0.15, "H7": 0.07, "H8": 0.09, "H9": 0.08, "N1": -0.74, "N2": -0.88}, "mean_basin_volumes_Å3": {"C": 9.4, "H": 6.3, "N": 11.7, "Cl": 30.7}}, "structure": {"cell": {"a": 6.38, "b": 7.262, "c": 7.541, "alpha": 86.95, "beta": 76.76, "gamma": 82.26}, "sites": [["C", "2i", 0.055, 0.2189, 0.4233], ["C", "2i", 0.1659, 0.3757, 0.3279], ["C", "2i", 0.1426, 0.7742, 0.0449], ["C", "2i", 0.3755, 0.4188, 0.3226], ["C", "2i", 0.3973, 0.5764, 0.2108], ["C", "2i", 0.4192, 0.315, 0.8452], ["H", "2i", 0.1272, 0.1656, 0.5364], ["H", "2i", 0.019, 0.8718, 0.1291], ["H", "2i", 0.076, 0.7227, 0.9388], ["H", "2i", 0.0713, 0.1035, 0.3318], ["H", "2i", 0.1177, 0.7367, 0.525], ["H", "2i", 0.2727, 0.3884, 0.8108], ["H", "2i", 0.2824, 0.8445, 0.9829], ["H", "2i", 0.3875, 0.2747, 0.9891], ["H", "2i", 0.4953, 0.3464, 0.3905], ["N", "2i", 0.0652, 0.4987, 0.2268], ["N", "2i", 0.2079, 0.6182, 0.1559], ["Cl", "2i", 0.4726, 0.0941, 0.7246]], "relaxed_in": "r²SCAN+rVV10", "starting_structure": "a measured one from the Crystallography Open Database"}, "ground_state": {"method": "r²SCAN+rVV10", "program": "our DFT code", "energy_above_hull_meV_per_atom": 248, "magnetic_order": "none"}, "notes_on_the_results": {"notes": ["The remaining notes are on the crystal's structure and ground state.", "Its volume ends 9% smaller than in the measured structure from which it began. The calculation leaves out thermal and zero-point expansion.", "Another structure of this formula, a measured one (COD 7101075) in space group P2_12_12_1, made of separate Cl and C₆H₉N₂ groups, lies 115 meV per atom below the crystal."]}, "run_times": {"this_property": ["Our DFT code, r²SCAN+rVV10 single point with Bader charges (36 atoms, 120 k-points): 19 s on 16 vCPUs (AMD EPYC)."]}}